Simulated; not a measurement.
{"step": "Al(CH3CH(CH2)CH3)3* + ZrF4* → Al(CH3CH(CH2)CH3)3F* + ZrF3*", "abbreviations": {"CH3CH(CH2)CH3": "isobutyl, C4H9"}, "face": "D0₂₃-ZrAl₃(110)", "about": "Part of a network of reactions for the thermal atomic layer deposition of ZrAl3 on itself. The slab was cut from the crystal at rev-vdW-DF2's lattice (a = 4.007, c = 17.296 Å), and is 8.6 Å thick, with its lowest 57% of atoms held and Al outermost. In rev-vdW-DF2 it had the lowest surface energy of 26 endings of 5 low-index faces that aren't polar, each in its smallest cell, at chemical potentials midway between those of the film's equilibria with its two neighbouring solids. In rev-vdW-DF2's tests of this slab with Cl, CO and an adatom, a finer k-mesh than the energies' moved an energy of adsorption by up to 0.03 eV (1.9%), a wider cell (where the site was the same) by 0.01 eV (0.7%), and more held layers by 0.05 eV (3.6%), where the percentages are of those energies' mean size. The film is taken to be this form of the crystal, though it may grow in another, or be amorphous.", "method": "Plane-wave PAW DFT in our DFT code. rev-vdW-DF2 made the structures and vibrations, from starts that learned potentials proposed, and r²SCAN+rVV10, optB88-vdW and RPBE are single points on those structures. optB88-vdW is close kin to rev-vdW-DF2, so their agreement shows little, and RPBE has no dispersion, so it binds large fragments too weakly. A star marks what is adsorbed. Each fragment is alone in its cell on a clean face, where a film that grows is crowded and rough. Energies are electronic, with no zero-point energy unless they say so. The slab is Al110Zr30, with its lowest 80 atoms held, in a cell of 2.45 nm² by 27.5 Å, with a dipole correction. Its k-mesh is 2×2 shifted for structures and 2×2 shifted for energies, which are extrapolated from a Gaussian smearing of 0.2 eV. Each energy had a search for lower electronic states. rev-vdW-DF2's also tested for a magnet, and the other methods have spin only where it found one. Wavenumbers are with the slab held still, so by the reduced mass the stretch of a bond to one of its atoms is too low, by up to about half where that atom is much the lighter. Reactants and products are each at their lowest found, and apart, from runs that aren't among those timed here. For a metal complex that any cycle doses, a whole silane, H2, O2, O3 and N2O, that is only among the forms in which it lands from the gas. Atoms count as bonded within 1.22 times the sum of their covalent radii plus 0.1 Å, and hollows of different stacking aren't told apart.", "search": "The learned potential PET-MAD began 36 scans and 80 guesses with the bonds half made, and refined the lowest. Another learned potential climbed from 32 copies of the lowest tops. DFT tried 3 of the lowest paths, and a lower one may exist. Moves between sites and conformers are taken to be faster than the step. One calculator jumped between all these structures, which is the likely cause of any warning on its trajectory's energy.", "known_errors": ["Against 15 barriers of small molecules on Ru, Rh, Ir and NiAl, derived from measurements (three are those of functionals that match molecular beams, one of them RPBE), the mean absolute error was 0.41 eV (46% of the mean size) in rev-vdW-DF2, 0.50 (55%) in r²SCAN+rVV10, 0.35 (39%) in optB88-vdW and 0.16 (18%) in RPBE. On average rev-vdW-DF2 put the 7 from the gas 0.56 eV (77%) too low, the 5 splittings on the surface 0.29 eV (31%) too low and the 3 recombinations 0.28 eV (22%) too high. In rev-vdW-DF2, 29 differences between them of over 0.2 eV (0.87 on average) were 58% off, and 86% had the right sign. So rev-vdW-DF2 missed our pass mark (0.2 eV and 25%, with differences under 50% off and 85% right in sign). RPBE met it. Trends between faces are barely tested. No measured case had a halogen, a precursor or a large ligand, or was on Mo or a silicide.", "In all 26 whole reactions that were checked against tabulated enthalpies (of metal halides, carbonyls and RuO₄), all four methods put the way from the gaseous precursor to the film too far uphill, by a mean 1.6 to 1.9 eV a molecule (47% to 57% of the mean size). Their spread doesn't show this error, and how it's shared among the steps is unknown.", "A random 162 steps were searched again on PET-MAD alone, about three times as hard and from another seed. In rev-vdW-DF2 its top was over 0.1 eV lower (about 14% of a typical barrier) in 24, and that much higher in 11. Only 10 of the lower ones were converged saddles that lead to the products, and those were at most 0.5 eV lower.", "As a test of the program alone, VASP made r²SCAN+rVV10 single points on the same structures for 1099 steps of smaller fragments without spin. Its barriers differed from our DFT code's by a mean 0.004 eV (0.6% of their mean size), and by at most 0.03."], "outcome": "On the lowest proposed path DFT couldn't converge this step's saddle, so the barrier is only an estimate, which may be too high or too low. The top is no stationary point: DFT relaxed it with its reacting coordinates held where PET-MAD's path was highest, and with springs on any other bond within the adsorbate that was about to part. Its distances from the slab were held too, as a first relaxation slid away from that point or was otherwise unsound. ", "in_rev-vdW-DF2": {"apart": {"ZrF4*": "Zr to 4 Al and 1 Zr; F to 1 Al (×4)", "Al(CH3CH(CH2)CH3)3F*": "C to 1 Al; F to 1 Al", "ZrF3*": "Zr to 5 Al; F to 1 Al (×2)"}, "at_the_top": {"bonds_to_the_slab_Å": {"Zr41–Al(s)": [2.87, 2.94, 3.03, 3.21], "Zr41–Zr(s)": [3.76], "F42–Al(s)": [1.88], "F44–Al(s)": [1.85], "F45–Al(s)": [1.81]}, "own_bonds_Å": {"Al1–C2": 1.99, "C2–C5": 1.54, "C5–C7": 1.53, "C5–C11": 1.53, "Al1–C15": 1.99, "C15–C18": 1.54, "C18–C20": 1.53, "C18–C24": 1.53, "Al1–C28": 1.99, "C28–C31": 1.55, "C31–C33": 1.53, "C31–C37": 1.53, "Zr41–F42": 2.12, "Zr41–F43": 1.92, "Zr41–F44": 2.14, "Zr41–F45": 2.16}, "bader_charge_e": -1.34, "bader_charges_e": {"Al1": 2.22, "C2": -0.68, "C5": 0.09, "C7": 0.01, "C11": 0.02, "C15": -0.68, "C18": 0.09, "C20": 0.03, "C24": 0.02, "C28": -0.69, "C31": 0.09, "C33": 0.02, "C37": 0.02, "Zr41": 2.02, "F42": -0.89, "F43": -0.66, "F44": -0.89, "F45": -0.87}, "work_function_eV": {"clean": 4.21, "with_it": 4.26}, "d_band_centre_of_the_bonded_atoms_when_clean_eV": 1.24, "largest_move_of_a_slab_atom_Å": 0.21, "wavenumbers_cm-1": "6 20 25 31 41 46 52 53 58 64 71 74 82 85 95 98 103 113 129 134 151 180 183 196 209 221 233 239 245 248 267 277 287 305 337 341 344 353 364 370 376 392 403 406 414 426 441 551 592 602 611 632 670 707 800 803 812 891 895 896 923 929 934 935 937 940 988 992 997 1027 1050 1059 1138 1140 1141 1144 1160 1163 1182 1185 1189 1262 1278 1296 1301 1301 1304 1338 1343 1346 1360 1363 1368 1384 1385 1387 1422 1428 1429 1433 1434 1435 1442 1443 1447 1451 1451 1452 2713 2833 2857 2870 2875 2891 2892 2901 2910 2911 2914 2915 2921 2928 2938 2962 2970 2970 2977 2981 2985 2989 2999 3001 3002 3015 3021"}}, "notes": ["Al(CH3CH(CH2)CH3)3* has no energy, as it relaxed to Al(CH3CH(CH2)CH3)* + 2 CH3CH(CH2)CH3*.", "Whatever has over nine atoms other than H is in a wider cell than the rest. Each energy is taken against its own cell's clean slab."], "run_times": ["a search for a fragment's poses with the learned potential PET-MAD (180 atoms): 4,006 s on 16 vCPUs (Intel Xeon).", "a search for a step's saddles with the learned potential PET-MAD (185 atoms): 9,374 s on 16 vCPUs (AMD EPYC).", "rev-vdW-DF2 search for a saddle and its ends in our DFT code, with the learned potential PET-MAD choosing the steps (185 atoms): 5,717 s on 16 vCPUs (AMD EPYC).", "rev-vdW-DF2 relaxation of a slab in our DFT code (140 atoms): 65 s on 16 vCPUs (AMD EPYC).", "rev-vdW-DF2 single point on a slab in our DFT code, with a search for lower electronic states, 3 runs (140 to 185 atoms): 54 to 516 s each on 16 vCPUs (AMD EPYC, Intel Xeon).", "r²SCAN+rVV10 single point on a slab in our DFT code, with a search for lower electronic states, 2 runs (140 to 185 atoms): 318 to 359 s each on 16 vCPUs (Intel Xeon).", "optB88-vdW single point on a slab in our DFT code, with a search for lower electronic states, 2 runs (140 to 185 atoms): 65 to 87 s each on 16 vCPUs (AMD EPYC, Intel Xeon).", "RPBE single point on a slab in our DFT code, with a search for lower electronic states, 2 runs (140 to 185 atoms): 33 to 45 s each on 16 vCPUs (AMD EPYC).", "searches for saddles and their ends with a learned potential, and not DFT (185 atoms): 16 s on one shared H100.", "rev-vdW-DF2 relaxation of a held top in our DFT code, with the learned potential PET-MAD choosing the steps (185 atoms): 198 s on 16 vCPUs (AMD EPYC).", "rev-vdW-DF2 force constants of an adsorbate by finite differences in our DFT code, 8 runs (185 atoms): 862 to 3,067 s each on 16 vCPUs (AMD EPYC, Intel Xeon)."]}